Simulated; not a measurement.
{"formula": "K2Cr2TiTe6", "space_group": "C2/m", "property": "relaxed structure and formation energy", "method": {"name": "r²SCAN+rVV10", "program": "dft"}, "notes": ["A learned potential took the relaxation's first steps, and DFT finished it. No distortion of lower symmetry was looked for, except any that an order of spins or orbitals brings, so the crystal may be unstable against one.", "The values with spin–orbit coupling rest on a further run, with no atom moved and the spins started along c. All the others leave it out.", "The hull is built from a list of measured and predicted phases of these elements, in the same method. Most of those were relaxed by a learned potential and then loosely by DFT, which in a few left the potential's cell as it was.", "In our tests the cohesive energies of 22 transition metals missed by 0.4 eV per atom on average, and a compound carries its elements' errors in proportion.", "A label such as Te1 counts that element's sites, in the structure's order.", "Our list of phases has no other structure of this formula, so none was compared.", "r²SCAN+rVV10 can give a metal moments that are too large, or that the real one lacks, and can choose the wrong order."], "caution": "Some of these results are doubtful; see the notes after them.", "values": {"formation_energy_eV_per_atom": -0.799, "energy_above_hull_meV_per_atom": 17, "cohesive_energy_eV_per_atom": 3.46, "band_gap_eV": 0.0, "states_at_fermi_level_per_eV_per_atom": 0.08, "unenhanced_sommerfeld_coefficient_mJ_per_K2_per_mol_of_atoms": 0.19, "density_g_per_cm3": 4.85, "volume_Å3_per_atom": 30.97, "magnetic_order": "ferromagnetic", "kind_of_order_is_decided_in_this_method": false, "net_moment_μB_per_formula_unit": 6.0, "formation_energy_with_spin_orbit_eV_per_atom": -0.795, "band_gap_with_spin_orbit_eV": 0.0, "states_at_fermi_level_with_spin_orbit_per_eV_per_atom": null, "dimensions_of_bonding": 3, "is_polar": false, "nearest_neighbours_Å": {"Cr–Te": 2.75, "Ti–Te": 2.78, "K–Te": 3.46}, "neighbours": {"K": "6 Te (2 at 3.46 and 4 at 3.47 Å)", "Cr": "6 Te (2 at 2.75, 2 at 2.76 and 2 at 2.77 Å) [CrTe₆ octahedron]", "Ti": "6 Te (4 at 2.78 and 2 at 2.81 Å) [TiTe₆ octahedron]", "Te1": "2 Cr at 2.76 Å, 1 Ti at 2.81 Å and 2 K at 3.47 Å", "Te2": "2 Cr at 2.75 and 2.77 Å, 1 Ti at 2.78 Å and 2 K at 3.46 and 3.47 Å"}, "shortest_distances_of_other_pairs_Å": {"K–K": 3.94, "Cr–Ti": 3.97, "Cr–Cr": 3.97}, "lowest_mixture_of_other_formulas": [{"formula": "KCrTe2", "space_group": "P-3m1", "share_of_atoms": 0.727, "formation_energy_eV_per_atom": -0.81, "structure_is_from": "OQMD"}, {"formula": "TiTe2", "space_group": "P-3m1", "share_of_atoms": 0.273, "formation_energy_eV_per_atom": -0.83, "structure_is_from": "the Materials Project"}], "energy_above_that_mixture_meV_per_atom": 17}, "structure": {"cell": {"a": 6.908, "b": 11.961, "c": 8.552, "beta": 105.36}, "sites": [["K", "4g", 0, 0.1648, 0], ["Cr", "4h", 0, 0.332, 0.5], ["Ti", "2c", 0, 0, 0.5], ["Te", "4i", 0.2782, 0, 0.3132], ["Te", "8j", 0.2315, 0.1669, 0.687]], "relaxed_in": "r²SCAN+rVV10", "before_relaxation": {"source": "a calculated one from the Alexandria database", "space_group": "C2/m", "cell": {"a": 6.925, "b": 11.981, "c": 8.73, "beta": 104.97}, "sites": [["K", "4g", 0, 0.1647, 0], ["Cr", "4h", 0, 0.3321, 0.5], ["Ti", "2c", 0, 0, 0.5], ["Te", "4i", 0.2807, 0, 0.317], ["Te", "8j", 0.2302, 0.1681, 0.6832]]}}, "notes_on_the_results": {"notes": ["The states at the Fermi level are averaged over about 0.1 eV. Its bands overlap so little that this average may be what gives it most of them, so they and the Sommerfeld coefficient are only rough.", "Through its 6 Te, Cr shares edges with 3 Cr and 3 Ti. Through its 6 Te, Ti shares edges with 6 Cr. That count leaves out K.", "The formation energy is relative to bcc K, antiferromagnetic bcc Cr, ω-Ti (lower in r²SCAN+rVV10 than its usual form) and trigonal Te.", "The magnetic order is undecided, since the lowest states are too close to rank with confidence.", "Any gap is under 0.05 eV, as the valence and conduction bands touch or nearly do.", "With spin–orbit coupling it has no gap, as the valence and conduction bands, of both spins together, overlap by at least 0.23 eV. Without it there is none, as they touch.", "Its bands, in r²SCAN+rVV10, touch or overlap only slightly, and that functional can close a real gap.", "No value is given for the states at the Fermi level with spin–orbit coupling, since the states vary too steeply with energy there for an average to describe them."], "on_the_method": {"known_error": "On compounds with a large volume per atom in our tests, it missed measured formation enthalpies by 0.06 eV per atom and volumes by 1.7% on average. Its competing phases and elements may have used any of our builds. Put on one zero, their energies agreed within 0.13 meV per atom in nine of ten, but about one magnetic run in fifty ended in another state."}}, "run_times": {"relaxation_and_ground_state": ["The learned potential PET-OMat, first guess at the structure, which DFT may not use (11 atoms): 6 s on 4 vCPUs (Intel Xeon).", "r²SCAN+rVV10 single point (11 atoms, 30 k-points, spin-polarised): 29 s on 4 vCPUs (Intel Xeon).", "r²SCAN+rVV10 single point, 20 runs (spin-polarised): from 11 s (22 atoms, 50 k-points, light settings) to 59 s (22 atoms, 147 k-points) on 16 vCPUs, summing to 8.2 min.", "r²SCAN+rVV10 relaxation (11 atoms, 135 k-points, spin-polarised, 5 steps): 36 s on 16 vCPUs (Intel Xeon).", "r²SCAN+rVV10 single point with band energies, 3 runs (11 atoms, 294 k-points, spin-polarised): from 28 s (bands at 29 k-points) to 59 s (bands at 218 k-points) on 16 vCPUs (Intel Xeon), summing to 2.3 min.", "r²SCAN+rVV10 single point with density of states (11 atoms, 63 k-points, 504-point k-mesh for the density of states, spin-polarised): 32 s on 16 vCPUs (Intel Xeon).", "r²SCAN+rVV10+SOC single point with density of states (11 atoms, 63 k-points, 504-point k-mesh for the density of states): 2.0 min on 16 vCPUs (Intel Xeon).", "r²SCAN+rVV10+SOC single point with band energies (11 atoms, 63 k-points, bands at 13 k-points): 42 s on 16 vCPUs (Intel Xeon).", "Together these used 3.9 vCPU-hours."]}}